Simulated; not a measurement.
{"material": "Pt₂Si on CdSe(000-1)", "family": "semiconductors under one contact", "design": {"semiconductor": "CdSe", "face": "(000-1)", "contact": "Pt2Si"}, "name": "Pt₂Si on CdSe(000-1)", "semiconductor": "CdSe", "semiconductor_face": "(000-1)", "contact": "Pt2Si", "contact_structure": "ThH₂ type", "contact_space_group": "I4/mmm", "spin": "none, so any magnetic order is left out", "terminating_element": null, "segregated_element": null, "method": "Periodic cells of alternating semiconductor and contact, each with two interfaces and its own orientation of the contact, which takes the strain. The learned potential PET-MAD chose each cell's endings and arrangement. Our DFT code then relaxed all but the semiconductor's middle in r²SCAN (PAW, 480 eV). A barrier joins r²SCAN's Fermi level to the bulk's HSE06 band edges through the electrostatic potential in that middle, with spin–orbit coupling in the valence edge. It is the named face's, and the interface energy is the mean of that face's and the opposite one's. The interface energy is against the bulk semiconductor and the strained contact, whose strain energy is the learned potential's, at the chemical potentials given, which are in the middle of any range that is left free, and against the pure element for any added atoms. That with no reservoir has each cell at the potentials that favour it least, of those that the two crystals allow. A relaxation has settled once its forces are under 0.12 eV/Å and the next step promises under 0.03 eV, or once they are under 0.35 eV/Å and two steps have gained under 0.03 eV.", "check_against_measurements": {"summary": "The calculated electron barriers were compared with 84 published values, for cleanly laid metals and a few silicides on 16 semiconductors, and their difference between two semiconductors under one contact was 0.42 eV off (root mean square), or 0.38 eV without two partly finished cases. Diamond, SiC, GaN and ZnO were then set aside, as their barriers had been 0.6 to 1.2 eV off in separate checks of changing the contact, and on the other eleven it was 0.30 eV off, against 0.58 eV for predicting none, with barriers that were 0.16 eV too low on average, and nearly 0.4 eV on ZnS, ZnTe and CdTe. The difference between two contacts on one III–V crystal was worse than predicting none, and so was that between two nitrides or other such compounds on Si or Ge. On Ge, counting a later comparison, six of the seven contacts that were calculated under 0.35 eV measure 0.49 to 0.60. The ordered alloys, InAs, GaSb, AlSb, AlP, BP, BAs, BeTe, CdSe, the polar faces of CdS, compound contacts on any of these but Si and Ge, hole barriers, interface energies and the effect of changing the face are unchecked.", "properties": {"electron barrier": {"bar": "missed, with an error in a change of 0.42 eV, against a bar of 0.40 and 1.50 for predicting no change, once two partly finished cases are counted", "least_change_taken_as_resolved": "0.45 eV"}}, "failed": {"a barrier's change between two contacts on one III–V crystal": "an error in a change of 0.22 eV, against a bar of 0.40 and 0.17 for predicting no change", "a barrier's change between two nitrides or other such compounds on Si or Ge": "an error in a change of 0.36 eV, against a bar of 0.40 and 0.26 for predicting no change"}}, "notes": ["on this polar face the barrier is rough, as the potential's slope in the semiconductor's middle is followed in a straight line to the face", "every interface is clean and at 0 K; the search lets the outer 3 to 4 Å of each crystal mix, which for a reactive metal can take up most or all of the contact, as that may be only 11 Å thick", "the search is short and can miss the lowest arrangement, and the barriers have no image lowering or band bending", "the k-mesh is shifted to leave out the zone's centre, so states at a band's very edge aren't sampled; a negative barrier means that the Fermi level lies in the band, and its size is rough", "VASP supplied the band edges' small steps from the k-mesh to the true extrema, and the spin–orbit shift", "the search could add or remove outer atoms, so the element that meets the contact needn't be the one that usually ends this face"], "caution": "Some of these results are doubtful; see the notes after them.", "electron_barrier_eV": 0.29, "hole_barrier_eV": 1.13, "hse06_band_gap_eV": 1.41, "interface_energy_J_per_m2": 1.2, "interface_energy_with_no_reservoir_J_per_m2": 1.32, "values_are": "means over the cells", "cells_without_a_result": 0, "barrier_standard_error_eV": 0.23, "barrier_standard_error_is": "from these cells' scatter", "chemical_potentials_against_the_elements_eV": {"Cd": -0.76, "Se": -0.76, "Pt": -0.58, "Si": -1.16}, "cells": [{"contact_face": "(101)", "contact_strains_percent": [6.4, -4.5], "area_angstrom2": 114.5, "formula": "Cd56Pt64Se56Si32", "electron_barrier_eV": 0.38, "hole_barrier_eV": 1.03, "interface_energy_J_per_m2": 1.18, "rough_electron_barrier_at_the_opposite_face_eV": 0.25, "k_mesh": [4, 2, 1], "largest_force_eV_per_angstrom": 0.098, "relaxation_settled": true, "thickest_mixed_layer_angstrom": 0.0, "contact_atoms": 96, "contact_atoms_over_3.6_angstrom_from_the_semiconductors": 65, "structure_from_the_learned_potential": {"lattice_angstrom": [[6.519, 3.764, 0.0], [-10.865, 11.292, 0.0], [0.136, -5.445, 41.552]], "species": ["Pt", "Pt", "Pt", "Pt", "Pt", "Pt", "Pt", "Pt", "Pt", "Pt", "Pt", "Pt", "Pt", "Pt", "Pt", "Pt", "Si", "Si", "Si", "Si", "Si", "Si", "Si", "Si", "Pt", "Pt", "Pt", "Pt", "Pt", "Pt", "Pt", "Pt", "Cd", "Cd", "Cd", "Cd", "Cd", "Cd", "Cd", "Se", "Se", "Se", "Se", "Se", "Se", "Se", "Cd", "Cd", "Cd", "Cd", "Cd", "Cd", "Cd", "Se", "Se", "Se", "Se", "Se", "Se", "Se", "Cd", "Cd", "Cd", "Cd", "Cd", "Cd", "Cd", "Se", "Se", "Se", "Se", "Se", "Se", "Se", "Cd", "Cd", "Cd", "Cd", "Cd", "Cd", "Cd", "Se", "Se", "Se", "Se", "Se", "Se", "Se", "Cd", "Cd", "Cd", "Cd", "Cd", "Cd", "Cd", "Se", "Se", "Se", "Se", "Se", "Se", "Se", "Cd", "Cd", "Cd", "Cd", "Cd", "Cd", "Cd", "Se", "Se", "Se", "Se", "Se", "Se", "Se", "Cd", "Cd", "Cd", "Cd", "Cd", "Cd", "Cd", "Se", "Se", "Se", "Se", "Se", "Se", "Se", "Cd", "Cd", "Cd", "Cd", "Cd", "Cd", "Cd", "Se", "Se", "Se", "Se", "Se", "Se", "Se", "Pt", "Pt", "Pt", "Pt", "Pt", "Pt", "Pt", "Pt", "Si", "Si", "Si", "Si", "Si", "Si", "Si", "Si", "Pt", "Pt", "Pt", "Pt", "Pt", "Pt", "Pt", "Pt", "Pt", "Pt", "Pt", "Pt", "Pt", "Pt", "Pt", "Pt", "Si", "Si", "Si", "Si", "Si", "Si", "Si", "Si", "Pt", "Pt", "Pt", "Pt", "Pt", "Pt", "Pt", "Pt", "Pt", "Pt", "Pt", "Pt", "Pt", "Pt", "Pt", "Pt", "Si", "Si", "Si", "Si", "Si", "Si", "Si", "Si"], "cartesian_positions_angstrom": [[2.433, 8.32, -18.305], [-7.915, 11.156, -18.259], [-4.638, 13.05, -18.288], [-0.852, 6.459, -18.239], [-4.374, 8.815, -18.222], [-0.598, 2.234, -18.235], [-1.139, 10.699, -18.195], [2.703, 4.107, -18.172], [-6.871, 13.184, -16.693], [0.203, 8.55, -16.704], [-10.218, 11.342, -16.695], [-3.191, 6.605, -16.678], [0.36, 4.316, -16.693], [-3.482, 10.953, -16.67], [-6.662, 9.061, -16.679], [3.646, 6.275, -16.642], [2.434, 8.359, -15.802], [-0.986, 6.648, -15.727], [-7.988, 11.308, -15.745], [-4.698, 13.118, -15.755], [-1.215, 10.894, -15.674], [-4.474, 8.946, -15.679], [-0.644, 2.34, -15.684], [2.562, 4.344, -15.62], [-2.162, 8.772, -15.417], [1.68, 2.169, -15.34], [4.853, 4.033, -15.281], [-2.408, 12.981, -15.162], [1.297, 6.377, -15.171], [-5.454, 6.856, -15.134], [-5.69, 11.037, -15.019], [-1.799, 4.518, -15.047], [-6.615, 8.712, -13.144], [-4.471, 5.04, -13.004], [-4.21, 12.53, -12.927], [0.041, 5.09, -12.928], [2.14, 1.278, -12.775], [4.29, 4.993, -12.762], [-2.203, 8.776, -12.683], [-6.485, 11.259, -12.138], [-2.217, 3.804, -12.108], [-0.003, 7.539, -11.878], [-4.361, 15.018, -11.957], [-4.441, 7.523, -11.993], [-2.135, 11.298, -11.864], [2.098, 3.779, -11.88], [0.008, 7.539, -9.224], [-4.334, 15.056, -9.299], [-6.499, 11.291, -9.39], [-2.176, 3.774, -9.376], [-4.371, 7.519, -9.318], [2.168, 3.777, -9.229], [-2.164, 11.306, -9.211], [2.202, 1.24, -8.437], [-6.507, 8.814, -8.42], [-4.368, 12.549, -8.422], [-4.325, 5.022, -8.421], [-2.198, 8.776, -8.414], [4.359, 5.046, -8.433], [-0.028, 5.015, -8.412], [2.173, 1.255, -5.757], [-6.519, 8.782, -5.757], [-4.346, 12.546, -5.757], [-4.346, 5.018, -5.757], [-2.173, 8.782, -5.757], [4.346, 5.018, -5.757], [0.0, 5.018, -5.757], [-6.519, 11.292, -4.877], [-4.346, 7.528, -4.877], [-2.173, 11.292, -4.877], [-2.173, 3.764, -4.877], [0.0, 7.528, -4.877], [0.0, 0.0, -4.877], [2.173, 3.764, -4.877], [-6.519, 11.292, -2.212], [-4.346, 7.528, -2.212], [-2.173, 11.292, -2.212], [-2.173, 3.764, -2.212], [0.0, 7.528, -2.212], [0.0, 0.0, -2.212], [2.173, 3.764, -2.212], [2.173, 1.255, -1.332], [-6.519, 8.782, -1.332], [-4.346, 12.546, -1.332], [-4.346, 5.018, -1.332], [-2.173, 8.782, -1.332], [4.346, 5.018, -1.332], [0.0, 5.018, -1.332], [2.173, 1.255, 1.332], [-6.519, 8.782, 1.332], [-4.346, 12.546, 1.332], [-4.346, 5.018, 1.332], [-2.173, 8.782, 1.332], [4.346, 5.018, 1.332], [0.0, 5.018, 1.332], [-6.519, 11.292, 2.212], [-4.346, 7.528, 2.212], [-2.173, 11.292, 2.212], [-2.173, 3.764, 2.212], [0.0, 7.528, 2.212], [0.0, 0.0, 2.212], [2.173, 3.764, 2.212], [-6.519, 11.292, 4.877], [-4.346, 7.528, 4.877], [-2.173, 11.292, 4.877], [-2.173, 3.764, 4.877], [0.0, 7.528, 4.877], [0.0, 0.0, 4.877], [2.173, 3.764, 4.877], [2.173, 1.255, 5.757], [-6.519, 8.782, 5.757], [-4.346, 12.546, 5.757], [-4.346, 5.018, 5.757], [-2.173, 8.782, 5.757], [4.346, 5.018, 5.757], [0.0, 5.018, 5.757], [2.209, 1.197, 8.416], [-6.508, 8.835, 8.409], [-4.359, 12.589, 8.412], [-4.497, 4.921, 8.433], [-2.066, 8.72, 8.431], [4.41, 5.013, 8.405], [-0.03, 5.151, 8.431], [2.167, 3.765, 9.092], [-4.337, 7.495, 9.119], [-2.198, 3.783, 9.159], [-2.172, 11.291, 9.172], [0.026, 0.023, 9.386], [-6.47, 11.302, 9.383], [-0.035, 7.511, 9.673], [2.214, 3.658, 11.69], [-4.372, 7.481, 11.725], [-2.177, 3.751, 11.78], [-2.17, 11.37, 11.795], [0.006, 0.121, 12.083], [-6.397, 11.257, 12.089], [-0.085, 7.443, 12.631], [4.198, 5.037, 12.717], [-6.5, 8.674, 12.757], [-4.238, 5.07, 12.794], [0.055, 4.692, 12.832], [-8.548, 12.554, 12.845], [-2.451, 8.933, 12.838], [-4.227, 12.67, 12.939], [-3.562, 9.875, 14.946], [-3.915, 14.208, 15.068], [-3.474, 5.786, 15.094], [3.338, 5.29, 15.068], [0.066, 3.462, 15.097], [-7.333, 12.315, 15.136], [-6.97, 8.057, 15.159], [-0.139, 7.578, 15.456], [-8.171, 10.127, 15.762], [2.18, 7.419, 15.822], [2.351, 3.244, 15.838], [-1.222, 5.525, 15.891], [-0.947, 1.406, 15.883], [-4.668, 8.009, 15.872], [-1.418, 9.723, 15.894], [-5.025, 12.298, 15.885], [-5.857, 10.179, 16.608], [1.279, 1.196, 16.677], [4.64, 3.06, 16.681], [-2.743, 11.895, 16.702], [1.163, 5.38, 16.755], [0.848, 9.744, 16.75], [-2.143, 3.472, 16.769], [-2.473, 7.653, 16.817], [-8.213, 10.286, 18.216], [2.365, 3.203, 18.307], [2.078, 7.503, 18.309], [-1.444, 9.772, 18.35], [-1.12, 5.502, 18.366], [-4.734, 7.996, 18.356], [-0.922, 1.299, 18.37], [-4.962, 12.152, 18.345], [1.414, 1.107, 19.126], [4.672, 2.945, 19.166], [1.173, 5.373, 19.192], [-2.425, 7.702, 19.22], [-5.949, 10.039, 19.148], [-2.162, 3.426, 19.213], [0.885, 9.602, 19.18], [-2.645, 11.959, 19.157], [-3.857, 14.055, 19.965], [-7.162, 12.137, 19.982], [0.172, 3.249, 19.984], [-3.328, 5.567, 20.011], [-6.898, 7.929, 20.009], [3.438, 5.066, 20.033], [-0.09, 7.47, 19.987], [-3.633, 9.868, 20.005], [1.45, 1.009, 21.589], [4.773, 2.839, 21.621], [1.187, 5.23, 21.653], [-2.318, 7.575, 21.63], [-5.879, 9.936, 21.636], [-2.054, 3.335, 21.659], [0.929, 9.458, 21.623], [-2.605, 11.849, 21.644], [0.255, 3.108, 22.433], [3.507, 4.989, 22.456], [-0.014, 7.336, 22.44], [-3.556, 9.726, 22.436], [-7.112, 12.03, 22.443], [-3.284, 5.469, 22.45], [-6.821, 7.819, 22.447], [-3.783, 13.946, 22.439]]}, "structure_relaxed_in_r2scan": {"lattice_angstrom": [[6.519, 3.764, 0.0], [-10.865, 11.292, 0.0], [0.135, -5.439, 41.545]], "species": ["Pt", "Pt", "Pt", "Pt", "Pt", "Pt", "Pt", "Pt", "Pt", "Pt", "Pt", "Pt", "Pt", "Pt", "Pt", "Pt", "Si", "Si", "Si", "Si", "Si", "Si", "Si", "Si", "Pt", "Pt", "Pt", "Pt", "Pt", "Pt", "Pt", "Pt", "Cd", "Cd", "Cd", "Cd", "Cd", "Cd", "Cd", "Se", "Se", "Se", "Se", "Se", "Se", "Se", "Cd", "Cd", "Cd", "Cd", "Cd", "Cd", "Cd", "Se", "Se", "Se", "Se", "Se", "Se", "Se", "Cd", "Cd", "Cd", "Cd", "Cd", "Cd", "Cd", "Se", "Se", "Se", "Se", "Se", "Se", "Se", "Cd", "Cd", "Cd", "Cd", "Cd", "Cd", "Cd", "Se", "Se", "Se", "Se", "Se", "Se", "Se", "Cd", "Cd", "Cd", "Cd", "Cd", "Cd", "Cd", "Se", "Se", "Se", "Se", "Se", "Se", "Se", "Cd", "Cd", "Cd", "Cd", "Cd", "Cd", "Cd", "Se", "Se", "Se", "Se", "Se", "Se", "Se", "Cd", "Cd", "Cd", "Cd", "Cd", "Cd", "Cd", "Se", "Se", "Se", "Se", "Se", "Se", "Se", "Cd", "Cd", "Cd", "Cd", "Cd", "Cd", "Cd", "Se", "Se", "Se", "Se", "Se", "Se", "Se", "Pt", "Pt", "Pt", "Pt", "Pt", "Pt", "Pt", "Pt", "Si", "Si", "Si", "Si", "Si", "Si", "Si", "Si", "Pt", "Pt", "Pt", "Pt", "Pt", "Pt", "Pt", "Pt", "Pt", "Pt", "Pt", "Pt", "Pt", "Pt", "Pt", "Pt", "Si", "Si", "Si", "Si", "Si", "Si", "Si", "Si", "Pt", "Pt", "Pt", "Pt", "Pt", "Pt", "Pt", "Pt", "Pt", "Pt", "Pt", "Pt", "Pt", "Pt", "Pt", "Pt", "Si", "Si", "Si", "Si", "Si", "Si", "Si", "Si"], "cartesian_positions_angstrom": [[2.426, 8.34, -18.313], [-7.932, 11.191, -18.283], [-4.653, 13.048, -18.3], [-0.869, 6.476, -18.243], [-4.385, 8.827, -18.248], [-0.595, 2.236, -18.237], [-1.141, 10.729, -18.22], [2.677, 4.154, -18.236], [-6.893, 13.232, -16.692], [0.196, 8.572, -16.692], [-10.217, 11.325, -16.685], [-3.212, 6.629, -16.658], [0.383, 4.313, -16.694], [-3.459, 10.926, -16.669], [-6.657, 9.064, -16.676], [3.648, 6.242, -16.651], [2.434, 8.331, -15.851], [-0.955, 6.627, -15.776], [-7.95, 11.275, -15.816], [-4.685, 13.07, -15.825], [-1.204, 10.871, -15.73], [-4.451, 8.899, -15.747], [-0.655, 2.339, -15.72], [2.605, 4.275, -15.711], [-2.144, 8.75, -15.381], [1.662, 2.136, -15.335], [4.885, 4.025, -15.242], [-2.392, 12.968, -15.168], [1.322, 6.346, -15.167], [-5.471, 6.858, -15.085], [-5.672, 11.019, -15.026], [-1.805, 4.521, -15.099], [-6.638, 8.751, -13.146], [-4.449, 4.989, -13.003], [-4.221, 12.509, -12.966], [0.004, 5.089, -12.98], [2.118, 1.294, -12.761], [4.298, 5.0, -12.766], [-2.205, 8.781, -12.676], [-6.506, 11.279, -12.094], [-2.21, 3.798, -12.037], [-0.01, 7.534, -11.871], [-4.36, 14.994, -11.933], [-4.448, 7.514, -12.012], [-2.142, 11.297, -11.851], [2.087, 3.806, -11.879], [0.002, 7.535, -9.227], [-4.339, 15.053, -9.285], [-6.496, 11.288, -9.376], [-2.176, 3.779, -9.345], [-4.39, 7.508, -9.336], [2.164, 3.775, -9.23], [-2.168, 11.303, -9.207], [2.202, 1.239, -8.433], [-6.509, 8.811, -8.414], [-4.367, 12.547, -8.41], [-4.332, 5.023, -8.414], [-2.21, 8.767, -8.419], [4.356, 5.042, -8.425], [-0.024, 5.016, -8.4], [2.173, 1.255, -5.757], [-6.519, 8.782, -5.757], [-4.346, 12.546, -5.757], [-4.346, 5.018, -5.757], [-2.173, 8.782, -5.757], [4.346, 5.018, -5.757], [0.0, 5.018, -5.757], [-6.519, 11.292, -4.877], [-4.346, 7.528, -4.877], [-2.173, 11.292, -4.877], [-2.173, 3.764, -4.877], [0.0, 7.528, -4.877], [0.0, 0.0, -4.877], [2.173, 3.764, -4.877], [-6.519, 11.292, -2.212], [-4.346, 7.528, -2.212], [-2.173, 11.292, -2.212], [-2.173, 3.764, -2.212], [0.0, 7.528, -2.212], [0.0, 0.0, -2.212], [2.173, 3.764, -2.212], [2.173, 1.255, -1.332], [-6.519, 8.782, -1.332], [-4.346, 12.546, -1.332], [-4.346, 5.018, -1.332], [-2.173, 8.782, -1.332], [4.346, 5.018, -1.332], [0.0, 5.018, -1.332], [2.173, 1.255, 1.332], [-6.519, 8.782, 1.332], [-4.346, 12.546, 1.332], [-4.346, 5.018, 1.332], [-2.173, 8.782, 1.332], [4.346, 5.018, 1.332], [0.0, 5.018, 1.332], [-6.519, 11.292, 2.212], [-4.346, 7.528, 2.212], [-2.173, 11.292, 2.212], [-2.173, 3.764, 2.212], [0.0, 7.528, 2.212], [0.0, 0.0, 2.212], [2.173, 3.764, 2.212], [-6.519, 11.292, 4.877], [-4.346, 7.528, 4.877], [-2.173, 11.292, 4.877], [-2.173, 3.764, 4.877], [0.0, 7.528, 4.877], [0.0, 0.0, 4.877], [2.173, 3.764, 4.877], [2.173, 1.255, 5.757], [-6.519, 8.782, 5.757], [-4.346, 12.546, 5.757], [-4.346, 5.018, 5.757], [-2.173, 8.782, 5.757], [4.346, 5.018, 5.757], [0.0, 5.018, 5.757], [2.206, 1.196, 8.422], [-6.5, 8.833, 8.407], [-4.368, 12.593, 8.417], [-4.503, 4.92, 8.436], [-2.067, 8.706, 8.436], [4.408, 5.008, 8.408], [-0.029, 5.153, 8.436], [2.163, 3.764, 9.097], [-4.34, 7.489, 9.133], [-2.201, 3.781, 9.147], [-2.173, 11.287, 9.14], [0.023, 0.024, 9.383], [-6.471, 11.293, 9.374], [-0.035, 7.511, 9.663], [2.197, 3.652, 11.698], [-4.379, 7.464, 11.741], [-2.19, 3.743, 11.763], [-2.187, 11.362, 11.752], [0.011, 0.141, 12.091], [-6.363, 11.231, 12.084], [-0.101, 7.433, 12.693], [4.186, 5.031, 12.724], [-6.526, 8.643, 12.761], [-4.228, 5.059, 12.817], [0.035, 4.657, 12.839], [-8.511, 12.533, 12.811], [-2.479, 8.951, 12.832], [-4.221, 12.675, 12.892], [-3.56, 9.869, 14.972], [-3.915, 14.189, 15.069], [-3.411, 5.736, 15.129], [3.358, 5.26, 15.108], [0.096, 3.403, 15.142], [-7.294, 12.285, 15.141], [-6.974, 8.034, 15.186], [-0.136, 7.547, 15.502], [-8.164, 10.124, 15.764], [2.187, 7.404, 15.827], [2.37, 3.196, 15.813], [-1.163, 5.47, 15.873], [-0.908, 1.354, 15.827], [-4.679, 8.002, 15.857], [-1.389, 9.692, 15.864], [-5.018, 12.282, 15.899], [-5.863, 10.182, 16.617], [1.301, 1.168, 16.7], [4.646, 3.059, 16.671], [-2.742, 11.898, 16.708], [1.182, 5.37, 16.776], [0.88, 9.72, 16.75], [-2.144, 3.469, 16.771], [-2.483, 7.654, 16.812], [-8.221, 10.289, 18.234], [2.375, 3.2, 18.309], [2.087, 7.492, 18.333], [-1.435, 9.782, 18.34], [-1.13, 5.524, 18.364], [-4.744, 7.998, 18.347], [-0.925, 1.317, 18.35], [-4.965, 12.168, 18.354], [1.398, 1.127, 19.142], [4.665, 2.984, 19.156], [1.138, 5.375, 19.194], [-2.45, 7.735, 19.207], [-5.961, 10.072, 19.136], [-2.147, 3.468, 19.216], [0.877, 9.627, 19.184], [-2.669, 11.98, 19.166], [-3.882, 14.096, 19.948], [-7.183, 12.192, 19.957], [0.175, 3.244, 19.976], [-3.342, 5.606, 19.989], [-6.925, 7.979, 19.976], [3.416, 5.122, 20.002], [-0.125, 7.52, 19.95], [-3.65, 9.894, 19.977], [1.465, 0.991, 21.612], [4.758, 2.88, 21.604], [1.176, 5.245, 21.638], [-2.324, 7.59, 21.627], [-5.874, 9.948, 21.625], [-2.037, 3.333, 21.662], [0.933, 9.453, 21.624], [-2.603, 11.836, 21.648], [0.266, 3.12, 22.42], [3.489, 5.003, 22.436], [-0.025, 7.352, 22.408], [-3.575, 9.725, 22.421], [-7.08, 12.069, 22.415], [-3.284, 5.476, 22.424], [-6.817, 7.835, 22.413], [-3.824, 13.932, 22.409]]}}, {"contact_face": "(103)", "contact_strains_percent": [-0.4, -5.7], "area_angstrom2": 98.1, "formula": "Cd48Pt54Se48Si26", "electron_barrier_eV": 0.88, "hole_barrier_eV": 0.53, "interface_energy_J_per_m2": 1.14, "rough_electron_barrier_at_the_opposite_face_eV": -0.03, "k_mesh": [4, 2, 1], "largest_force_eV_per_angstrom": 0.058, "relaxation_settled": true, "thickest_mixed_layer_angstrom": 0.0, "contact_atoms": 80, "contact_atoms_over_3.6_angstrom_from_the_semiconductors": 54, "structure_from_the_learned_potential": {"lattice_angstrom": [[-4.346, 7.528, 0.0], [-8.692, -7.528, 0.0], [5.601, 0.282, 41.11]], "species": ["Si", "Si", "Si", "Si", "Pt", "Pt", "Pt", "Pt", "Pt", "Pt", "Pt", "Pt", "Si", "Si", "Si", "Si", "Pt", "Pt", "Pt", "Pt", "Pt", "Pt", "Cd", "Cd", "Cd", "Cd", "Cd", "Cd", "Se", "Se", "Se", "Se", "Se", "Se", "Cd", "Cd", "Cd", "Cd", "Cd", "Cd", "Se", "Se", "Se", "Se", "Se", "Se", "Cd", "Cd", "Cd", "Cd", "Cd", "Cd", "Se", "Se", "Se", "Se", "Se", "Se", "Cd", "Cd", "Cd", "Cd", "Cd", "Cd", "Se", "Se", "Se", "Se", "Se", "Se", "Cd", "Cd", "Cd", "Cd", "Cd", "Cd", "Se", "Se", "Se", "Se", "Se", "Se", "Cd", "Cd", "Cd", "Cd", "Cd", "Cd", "Se", "Se", "Se", "Se", "Se", "Se", "Cd", "Cd", "Cd", "Cd", "Cd", "Cd", "Se", "Se", "Se", "Se", "Se", "Se", "Cd", "Cd", "Cd", "Cd", "Se", "Se", "Se", "Se", "Se", "Se", "Cd", "Cd", "Si", "Si", "Pt", "Pt", "Pt", "Pt", "Pt", "Pt", "Pt", "Pt", "Si", "Si", "Si", "Si", "Pt", "Pt", "Pt", "Pt", "Pt", "Pt", "Pt", "Pt", "Si", "Si", "Si", "Si", "Pt", "Pt", "Pt", "Pt", "Pt", "Pt", "Pt", "Pt", "Si", "Si", "Si", "Si", "Pt", "Pt", "Pt", "Pt", "Pt", "Pt", "Pt", "Pt", "Si", "Si", "Si", "Si", "Pt", "Pt", "Pt", "Pt", "Pt", "Pt", "Pt", "Pt"], "cartesian_positions_angstrom": [[-9.04, -4.404, -17.198], [-7.921, -0.67, -17.174], [-6.689, 3.125, -16.959], [-1.309, -0.564, -17.021], [-3.649, 0.084, -17.006], [-2.648, 3.889, -16.977], [-4.648, -3.69, -16.907], [-10.177, 0.074, -16.888], [-1.673, 1.576, -15.85], [-8.009, 1.452, -15.803], [-9.178, -2.343, -15.884], [-6.876, 5.333, -15.708], [-3.958, 2.259, -15.767], [-11.438, -1.611, -15.709], [-10.28, 2.123, -15.668], [-4.848, -1.593, -15.655], [-7.005, -0.94, -14.978], [-8.083, -4.829, -14.982], [-5.873, 2.995, -14.719], [-4.576, 7.022, -14.873], [-5.757, -3.406, -14.382], [-4.476, 0.394, -14.386], [-4.288, 4.84, -13.235], [-8.686, -2.514, -13.156], [-6.934, 1.085, -12.984], [-2.024, 1.309, -13.066], [-11.146, 1.349, -12.816], [-3.912, -2.219, -12.716], [-4.452, 7.367, -11.929], [-10.825, -3.752, -12.096], [-9.03, -0.057, -11.984], [-6.428, 3.63, -11.974], [-6.503, -3.597, -11.941], [-4.384, 0.216, -11.832], [-2.166, 3.787, -9.459], [-4.392, 7.521, -9.265], [-8.768, -0.021, -9.354], [-6.428, 3.724, -9.282], [-6.491, -3.726, -9.159], [-4.355, 0.032, -9.087], [-10.901, 1.27, -8.433], [-4.273, -2.517, -8.44], [-8.712, -2.512, -8.443], [-6.597, 1.226, -8.43], [-4.3, 5.01, -8.426], [-2.174, 1.321, -8.426], [-10.865, 1.255, -5.757], [-4.346, -2.509, -5.757], [-8.692, -2.509, -5.757], [-6.519, 1.255, -5.757], [-4.346, 5.018, -5.757], [-2.173, 1.255, -5.757], [-8.692, 0.0, -4.877], [-6.519, 3.764, -4.877], [-6.519, -3.764, -4.877], [-4.346, 0.0, -4.877], [-10.865, -3.764, -4.877], [0.0, 0.0, -4.877], [-8.692, 0.0, -2.212], [-6.519, 3.764, -2.212], [-6.519, -3.764, -2.212], [-4.346, 0.0, -2.212], [-10.865, -3.764, -2.212], [0.0, 0.0, -2.212], [-10.865, 1.255, -1.332], [-4.346, -2.509, -1.332], [-8.692, -2.509, -1.332], [-6.519, 1.255, -1.332], [-4.346, 5.018, -1.332], [-2.173, 1.255, -1.332], [-10.865, 1.255, 1.332], [-4.346, -2.509, 1.332], [-8.692, -2.509, 1.332], [-6.519, 1.255, 1.332], [-4.346, 5.018, 1.332], [-2.173, 1.255, 1.332], [-8.692, 0.0, 2.212], [-6.519, 3.764, 2.212], [-6.519, -3.764, 2.212], [-4.346, 0.0, 2.212], [-10.865, -3.764, 2.212], [0.0, 0.0, 2.212], [-8.692, 0.0, 4.877], [-6.519, 3.764, 4.877], [-6.519, -3.764, 4.877], [-4.346, 0.0, 4.877], [-10.865, -3.764, 4.877], [0.0, 0.0, 4.877], [-10.865, 1.255, 5.757], [-4.346, -2.509, 5.757], [-8.692, -2.509, 5.757], [-6.519, 1.255, 5.757], [-4.346, 5.018, 5.757], [-2.173, 1.255, 5.757], [-11.025, 1.368, 8.452], [-4.534, -2.62, 8.419], [-8.58, -2.615, 8.442], [-6.47, 1.206, 8.42], [-4.325, 5.227, 8.421], [-1.992, 1.205, 8.421], [-6.526, 3.774, 9.097], [-8.738, -0.004, 9.109], [-4.255, -0.043, 9.191], [-6.544, -3.778, 9.575], [-4.311, 7.557, 9.564], [-2.206, 3.773, 9.231], [-6.734, 3.697, 11.666], [-8.786, -0.019, 11.674], [-3.923, -0.107, 11.782], [-2.225, 3.703, 11.838], [-6.327, 1.084, 12.415], [-4.537, 4.967, 12.668], [-1.895, 1.273, 12.81], [-4.331, -2.472, 12.861], [-8.98, -2.357, 12.965], [-10.397, 1.561, 13.108], [-6.673, -3.398, 13.927], [-8.235, -7.091, 14.028], [-6.737, 0.987, 14.659], [-5.399, 4.723, 14.743], [-3.311, -2.172, 15.12], [-8.927, 1.663, 15.16], [-2.258, 1.556, 15.236], [-9.817, -2.202, 15.285], [-7.491, -0.95, 15.736], [-6.44, 2.93, 15.917], [-8.55, -4.698, 15.819], [-0.99, -0.839, 16.012], [-3.215, -0.198, 16.465], [-1.989, 3.532, 16.546], [-9.615, -0.166, 16.557], [-8.634, 3.63, 16.518], [-5.418, 0.539, 16.71], [-4.246, 4.278, 16.806], [-6.509, -3.236, 16.764], [-11.868, 0.501, 16.821], [-3.235, 1.878, 17.826], [-10.802, -1.89, 17.851], [-4.376, -1.83, 17.83], [-9.782, 1.924, 17.89], [-4.335, 6.373, 18.211], [-5.446, 2.632, 18.192], [-7.718, -4.914, 18.068], [-6.635, -1.105, 18.058], [-2.222, -0.459, 18.778], [-7.651, 3.344, 18.763], [-9.859, -4.224, 18.891], [-8.768, -0.431, 18.862], [-8.688, -6.63, 19.543], [-5.427, 4.677, 19.578], [-7.595, -2.855, 19.464], [-6.521, 0.926, 19.512], [-9.73, -2.177, 20.285], [-2.163, 1.572, 20.236], [-8.716, 1.636, 20.183], [-3.294, -2.144, 20.155], [-11.988, -1.453, 20.483], [-4.395, 2.318, 20.477], [-6.617, -5.187, 20.46], [-5.53, -1.416, 20.444], [-9.879, -0.045, 21.553], [-2.261, 3.687, 21.601], [-4.478, -3.806, 21.481], [-3.372, -0.084, 21.518], [-6.752, -3.046, 21.775], [-12.143, 0.641, 21.814], [-5.611, 0.688, 21.819], [-4.493, 4.412, 21.853], [-8.942, -2.361, 22.634], [-1.309, 1.339, 22.552], [-7.822, 1.396, 22.499], [-6.726, 5.099, 22.474], [-6.668, -1.011, 23.127], [-7.762, -4.805, 23.063], [-5.547, 2.71, 23.189], [-4.481, 6.442, 23.173]]}, "structure_relaxed_in_r2scan": {"lattice_angstrom": [[-4.346, 7.528, 0.0], [-8.692, -7.528, 0.0], [5.638, 0.274, 41.117]], "species": ["Si", "Si", "Si", "Si", "Pt", "Pt", "Pt", "Pt", "Pt", "Pt", "Pt", "Pt", "Si", "Si", "Si", "Si", "Pt", "Pt", "Pt", "Pt", "Pt", "Pt", "Cd", "Cd", "Cd", "Cd", "Cd", "Cd", "Se", "Se", "Se", "Se", "Se", "Se", "Cd", "Cd", "Cd", "Cd", "Cd", "Cd", "Se", "Se", "Se", "Se", "Se", "Se", "Cd", "Cd", "Cd", "Cd", "Cd", "Cd", "Se", "Se", "Se", "Se", "Se", "Se", "Cd", "Cd", "Cd", "Cd", "Cd", "Cd", "Se", "Se", "Se", "Se", "Se", "Se", "Cd", "Cd", "Cd", "Cd", "Cd", "Cd", "Se", "Se", "Se", "Se", "Se", "Se", "Cd", "Cd", "Cd", "Cd", "Cd", "Cd", "Se", "Se", "Se", "Se", "Se", "Se", "Cd", "Cd", "Cd", "Cd", "Cd", "Cd", "Se", "Se", "Se", "Se", "Se", "Se", "Cd", "Cd", "Cd", "Cd", "Se", "Se", "Se", "Se", "Se", "Se", "Cd", "Cd", "Si", "Si", "Pt", "Pt", "Pt", "Pt", "Pt", "Pt", "Pt", "Pt", "Si", "Si", "Si", "Si", "Pt", "Pt", "Pt", "Pt", "Pt", "Pt", "Pt", "Pt", "Si", "Si", "Si", "Si", "Pt", "Pt", "Pt", "Pt", "Pt", "Pt", "Pt", "Pt", "Si", "Si", "Si", "Si", "Pt", "Pt", "Pt", "Pt", "Pt", "Pt", "Pt", "Pt", "Si", "Si", "Si", "Si", "Pt", "Pt", "Pt", "Pt", "Pt", "Pt", "Pt", "Pt"], "cartesian_positions_angstrom": [[-9.032, -4.401, -17.206], [-7.929, -0.663, -17.194], [-6.721, 3.126, -17.013], [-1.273, -0.596, -17.004], [-3.607, 0.069, -17.011], [-2.634, 3.871, -16.988], [-4.656, -3.699, -16.907], [-10.18, 0.076, -16.923], [-1.603, 1.554, -15.845], [-8.004, 1.436, -15.812], [-9.182, -2.33, -15.892], [-6.87, 5.304, -15.725], [-3.897, 2.232, -15.747], [-11.459, -1.605, -15.725], [-10.276, 2.102, -15.661], [-4.813, -1.602, -15.647], [-6.981, -0.96, -15.014], [-8.055, -4.762, -14.987], [-5.859, 2.974, -14.788], [-4.638, 6.911, -14.823], [-5.754, -3.401, -14.383], [-4.49, 0.39, -14.374], [-4.333, 4.78, -13.182], [-8.689, -2.48, -13.16], [-6.934, 1.085, -13.036], [-2.078, 1.311, -13.071], [-11.149, 1.409, -12.852], [-3.923, -2.171, -12.738], [-4.454, 7.399, -11.97], [-10.822, -3.746, -12.075], [-9.044, -0.019, -11.983], [-6.485, 3.63, -11.947], [-6.491, -3.539, -11.919], [-4.395, 0.244, -11.789], [-2.161, 3.784, -9.442], [-4.392, 7.514, -9.288], [-8.762, -0.017, -9.36], [-6.432, 3.724, -9.282], [-6.494, -3.731, -9.179], [-4.354, 0.021, -9.082], [-10.906, 1.265, -8.432], [-4.274, -2.526, -8.425], [-8.707, -2.507, -8.436], [-6.593, 1.226, -8.416], [-4.299, 5.011, -8.424], [-2.166, 1.312, -8.419], [-10.865, 1.255, -5.757], [-4.346, -2.509, -5.757], [-8.692, -2.509, -5.757], [-6.519, 1.255, -5.757], [-4.346, 5.018, -5.757], [-2.173, 1.255, -5.757], [-8.692, 0.0, -4.877], [-6.519, 3.764, -4.877], [-6.519, -3.764, -4.877], [-4.346, 0.0, -4.877], [-10.865, -3.764, -4.877], [0.0, 0.0, -4.877], [-8.692, 0.0, -2.212], [-6.519, 3.764, -2.212], [-6.519, -3.764, -2.212], [-4.346, 0.0, -2.212], [-10.865, -3.764, -2.212], [0.0, 0.0, -2.212], [-10.865, 1.255, -1.332], [-4.346, -2.509, -1.332], [-8.692, -2.509, -1.332], [-6.519, 1.255, -1.332], [-4.346, 5.018, -1.332], [-2.173, 1.255, -1.332], [-10.865, 1.255, 1.332], [-4.346, -2.509, 1.332], [-8.692, -2.509, 1.332], [-6.519, 1.255, 1.332], [-4.346, 5.018, 1.332], [-2.173, 1.255, 1.332], [-8.692, 0.0, 2.212], [-6.519, 3.764, 2.212], [-6.519, -3.764, 2.212], [-4.346, 0.0, 2.212], [-10.865, -3.764, 2.212], [0.0, 0.0, 2.212], [-8.692, 0.0, 4.877], [-6.519, 3.764, 4.877], [-6.519, -3.764, 4.877], [-4.346, 0.0, 4.877], [-10.865, -3.764, 4.877], [0.0, 0.0, 4.877], [-10.865, 1.255, 5.757], [-4.346, -2.509, 5.757], [-8.692, -2.509, 5.757], [-6.519, 1.255, 5.757], [-4.346, 5.018, 5.757], [-2.173, 1.255, 5.757], [-11.024, 1.369, 8.449], [-4.532, -2.623, 8.415], [-8.582, -2.61, 8.44], [-6.479, 1.219, 8.419], [-4.331, 5.225, 8.42], [-1.993, 1.203, 8.418], [-6.532, 3.777, 9.124], [-8.741, -0.0, 9.114], [-4.262, -0.04, 9.174], [-6.547, -3.776, 9.571], [-4.313, 7.556, 9.558], [-2.21, 3.773, 9.217], [-6.751, 3.701, 11.699], [-8.776, -0.022, 11.683], [-3.916, -0.108, 11.759], [-2.214, 3.688, 11.822], [-6.317, 1.071, 12.448], [-4.525, 4.946, 12.688], [-1.886, 1.262, 12.797], [-4.368, -2.452, 12.867], [-8.99, -2.354, 12.973], [-10.4, 1.564, 13.1], [-6.691, -3.414, 13.935], [-8.223, -7.097, 14.046], [-6.734, 0.993, 14.686], [-5.403, 4.724, 14.762], [-3.312, -2.166, 15.136], [-8.916, 1.658, 15.181], [-2.272, 1.563, 15.216], [-9.839, -2.2, 15.287], [-7.528, -0.916, 15.779], [-6.456, 2.939, 15.938], [-8.564, -4.698, 15.83], [-0.997, -0.828, 16.013], [-3.233, -0.192, 16.435], [-1.996, 3.529, 16.538], [-9.658, -0.153, 16.538], [-8.672, 3.646, 16.473], [-5.431, 0.538, 16.731], [-4.252, 4.286, 16.828], [-6.539, -3.222, 16.789], [-11.892, 0.513, 16.852], [-3.246, 1.878, 17.822], [-10.823, -1.882, 17.86], [-4.377, -1.831, 17.824], [-9.795, 1.938, 17.898], [-4.348, 6.385, 18.221], [-5.444, 2.626, 18.195], [-7.734, -4.914, 18.085], [-6.623, -1.113, 18.088], [-2.23, -0.457, 18.752], [-7.648, 3.339, 18.727], [-9.874, -4.221, 18.867], [-8.768, -0.432, 18.827], [-8.694, -6.624, 19.585], [-5.433, 4.683, 19.594], [-7.603, -2.86, 19.503], [-6.527, 0.931, 19.538], [-9.746, -2.173, 20.26], [-2.182, 1.582, 20.21], [-8.714, 1.636, 20.172], [-3.302, -2.148, 20.126], [-11.992, -1.457, 20.49], [-4.402, 2.323, 20.48], [-6.605, -5.191, 20.477], [-5.522, -1.421, 20.438], [-9.856, -0.052, 21.525], [-2.246, 3.69, 21.594], [-4.444, -3.814, 21.476], [-3.351, -0.082, 21.499], [-6.714, -3.066, 21.796], [-12.11, 0.622, 21.842], [-5.581, 0.69, 21.836], [-4.469, 4.403, 21.872], [-8.908, -2.371, 22.589], [-1.279, 1.332, 22.515], [-7.806, 1.38, 22.496], [-6.703, 5.103, 22.452], [-6.624, -1.029, 23.114], [-7.729, -4.823, 23.097], [-5.526, 2.714, 23.206], [-4.446, 6.436, 23.2]]}}, {"contact_face": "(103)", "contact_strains_percent": [-1.6, -4.5], "area_angstrom2": 98.1, "formula": "Cd48Pt50Se48Si24", "electron_barrier_eV": 0.07, "hole_barrier_eV": 1.35, "interface_energy_J_per_m2": 1.32, "rough_electron_barrier_at_the_opposite_face_eV": -0.13, "depth_of_the_deepest_atom_whose_bonding_differs_from_the_bulks_angstrom": 4.1, "k_mesh": [4, 2, 1], "largest_force_eV_per_angstrom": 0.074, "relaxation_settled": true, "thickest_mixed_layer_angstrom": 0.0, "contact_atoms": 74, "contact_atoms_over_3.6_angstrom_from_the_semiconductors": 50, "structure_from_the_learned_potential": {"lattice_angstrom": [[6.519, 3.764, 0.0], [-6.519, 11.292, 0.0], [5.046, -3.576, 40.177]], "species": ["Si", "Si", "Si", "Si", "Pt", "Pt", "Pt", "Pt", "Pt", "Pt", "Pt", "Pt", "Si", "Si", "Si", "Si", "Pt", "Pt", "Pt", "Pt", "Pt", "Cd", "Cd", "Cd", "Se", "Cd", "Cd", "Cd", "Se", "Se", "Se", "Se", "Se", "Cd", "Cd", "Cd", "Cd", "Cd", "Cd", "Se", "Se", "Se", "Se", "Se", "Se", "Cd", "Cd", "Cd", "Cd", "Cd", "Cd", "Se", "Se", "Se", "Se", "Se", "Se", "Cd", "Cd", "Cd", "Cd", "Cd", "Cd", "Se", "Se", "Se", "Se", "Se", "Se", "Cd", "Cd", "Cd", "Cd", "Cd", "Cd", "Se", "Se", "Se", "Se", "Se", "Se", "Cd", "Cd", "Cd", "Cd", "Cd", "Cd", "Se", "Se", "Se", "Se", "Se", "Se", "Cd", "Cd", "Cd", "Cd", "Cd", "Cd", "Se", "Se", "Se", "Se", "Se", "Se", "Cd", "Se", "Cd", "Cd", "Cd", "Cd", "Cd", "Se", "Se", "Se", "Se", "Se", "Pt", "Pt", "Pt", "Pt", "Pt", "Si", "Si", "Si", "Si", "Pt", "Pt", "Pt", "Pt", "Pt", "Pt", "Pt", "Pt", "Si", "Si", "Si", "Si", "Pt", "Pt", "Pt", "Pt", "Pt", "Pt", "Pt", "Pt", "Si", "Si", "Si", "Si", "Pt", "Pt", "Pt", "Pt", "Pt", "Pt", "Pt", "Pt", "Si", "Si", "Si", "Si", "Pt", "Pt", "Pt", "Pt", "Pt", "Pt", "Pt", "Pt"], "cartesian_positions_angstrom": [[-2.394, 11.626, -17.269], [-0.669, 4.915, -17.156], [-5.607, 9.822, -17.233], [2.468, 7.029, -17.14], [3.694, 4.961, -17.063], [-4.415, 7.714, -17.027], [-1.168, 9.555, -16.953], [0.514, 2.822, -16.372], [-0.362, 11.985, -15.886], [1.334, 5.318, -15.726], [4.408, 7.314, -15.715], [-3.619, 10.064, -15.767], [-2.488, 7.984, -15.692], [0.842, 9.988, -15.7], [2.756, 3.383, -15.534], [5.419, 5.061, -15.459], [-2.879, 12.57, -15.1], [-6.17, 10.769, -15.098], [-1.166, 6.174, -15.048], [1.589, 7.924, -14.993], [4.387, 3.674, -13.793], [-0.044, 4.025, -13.54], [3.12, 9.556, -13.438], [2.899, 6.077, -13.319], [-0.166, 7.568, -13.218], [-4.55, 11.986, -13.08], [-0.233, 12.692, -13.1], [-2.365, 9.262, -13.182], [2.27, 3.649, -12.164], [-4.436, 7.842, -12.119], [6.208, 4.034, -11.917], [-2.135, 3.963, -11.895], [-2.213, 11.462, -11.808], [2.275, 3.718, -9.48], [2.125, 11.332, -9.509], [4.362, 7.514, -9.275], [-0.043, 15.058, -9.281], [-2.166, 11.302, -9.179], [0.026, 7.506, -8.751], [0.028, 12.555, -8.416], [2.139, 1.268, -8.434], [2.212, 8.867, -8.454], [-2.223, 8.752, -8.436], [4.309, 5.029, -8.411], [0.084, 4.938, -8.45], [0.0, 12.546, -5.757], [2.173, 1.255, -5.757], [2.173, 8.782, -5.757], [-2.173, 8.782, -5.757], [4.346, 5.018, -5.757], [0.0, 5.018, -5.757], [2.173, 11.292, -4.877], [-2.173, 11.292, -4.877], [4.346, 7.528, -4.877], [0.0, 7.528, -4.877], [0.0, 0.0, -4.877], [2.173, 3.764, -4.877], [2.173, 11.292, -2.212], [-2.173, 11.292, -2.212], [4.346, 7.528, -2.212], [0.0, 7.528, -2.212], [0.0, 0.0, -2.212], [2.173, 3.764, -2.212], [0.0, 12.546, -1.332], [2.173, 1.255, -1.332], [2.173, 8.782, -1.332], [-2.173, 8.782, -1.332], [4.346, 5.018, -1.332], [0.0, 5.018, -1.332], [0.0, 12.546, 1.332], [2.173, 1.255, 1.332], [2.173, 8.782, 1.332], [-2.173, 8.782, 1.332], [4.346, 5.018, 1.332], [0.0, 5.018, 1.332], [2.173, 11.292, 2.212], [-2.173, 11.292, 2.212], [4.346, 7.528, 2.212], [0.0, 7.528, 2.212], [0.0, 0.0, 2.212], [2.173, 3.764, 2.212], [2.173, 11.292, 4.877], [-2.173, 11.292, 4.877], [4.346, 7.528, 4.877], [0.0, 7.528, 4.877], [0.0, 0.0, 4.877], [2.173, 3.764, 4.877], [0.0, 12.546, 5.757], [2.173, 1.255, 5.757], [2.173, 8.782, 5.757], [-2.173, 8.782, 5.757], [4.346, 5.018, 5.757], [0.0, 5.018, 5.757], [-0.053, 12.597, 8.455], [2.162, 1.278, 8.402], [2.192, 8.768, 8.396], [-2.135, 8.775, 8.376], [4.338, 5.02, 8.411], [0.047, 4.992, 8.402], [-4.329, 7.533, 9.156], [-2.232, 11.245, 9.3], [0.021, 7.504, 9.284], [-2.15, 3.778, 9.298], [-0.002, 0.086, 9.342], [2.192, 3.761, 9.399], [-4.236, 7.532, 11.788], [-0.042, 12.531, 12.019], [-0.01, 7.486, 11.915], [4.295, 7.63, 11.93], [-2.222, 11.022, 11.98], [2.196, 3.703, 12.073], [6.353, 3.915, 12.029], [2.095, 8.861, 12.741], [-0.0, 5.0, 12.946], [4.235, 5.182, 12.965], [-2.155, 8.562, 13.055], [-4.201, 12.511, 13.122], [-0.122, 12.927, 14.398], [0.474, 0.755, 14.844], [3.618, 2.556, 14.945], [2.09, 9.078, 15.186], [-1.3, 7.36, 15.157], [-0.114, 5.32, 15.406], [-5.028, 10.15, 15.726], [-1.758, 11.955, 15.693], [3.224, 7.186, 15.665], [4.404, 5.117, 15.596], [-3.876, 8.014, 15.846], [-0.503, 9.899, 15.93], [1.126, 3.23, 15.802], [1.837, 5.679, 16.775], [-1.322, 3.804, 16.839], [-3.045, 10.445, 16.936], [0.23, 12.311, 17.071], [3.121, 3.648, 17.127], [-0.191, 1.66, 17.106], [1.478, 10.23, 17.284], [-1.878, 8.362, 17.276], [-5.526, 11.01, 17.926], [-2.296, 12.906, 17.848], [-0.655, 6.304, 17.696], [2.644, 8.148, 17.81], [4.983, 4.079, 18.67], [1.717, 2.214, 18.642], [-3.133, 6.861, 18.757], [0.11, 8.747, 18.698], [-1.917, 4.812, 19.17], [1.273, 6.68, 19.15], [-3.568, 11.471, 19.279], [-0.398, 13.293, 19.292], [-0.77, 2.743, 19.549], [2.491, 4.648, 19.502], [-2.395, 9.351, 19.572], [0.856, 11.209, 19.598], [3.24, 7.097, 20.538], [-0.006, 5.208, 20.548], [-4.904, 9.914, 20.561], [-1.611, 11.731, 20.739], [-3.685, 7.836, 20.972], [-0.434, 9.674, 20.966], [1.237, 3.114, 20.906], [4.424, 4.979, 20.935], [-2.503, 5.773, 21.504], [0.749, 7.647, 21.47], [-4.122, 12.317, 21.534], [-0.858, 14.191, 21.553], [1.449, 10.155, 22.368], [-1.761, 8.294, 22.403], [-0.142, 1.666, 22.292], [3.161, 3.475, 22.359]]}, "structure_relaxed_in_r2scan": {"lattice_angstrom": [[6.519, 3.764, 0.0], [-6.519, 11.292, 0.0], [5.008, -3.506, 40.18]], "species": ["Si", "Si", "Si", "Si", "Pt", "Pt", "Pt", "Pt", "Pt", "Pt", "Pt", "Pt", "Si", "Si", "Si", "Si", "Pt", "Pt", "Pt", "Pt", "Pt", "Cd", "Cd", "Cd", "Se", "Cd", "Cd", "Cd", "Se", "Se", "Se", "Se", "Se", "Cd", "Cd", "Cd", "Cd", "Cd", "Cd", "Se", "Se", "Se", "Se", "Se", "Se", "Cd", "Cd", "Cd", "Cd", "Cd", "Cd", "Se", "Se", "Se", "Se", "Se", "Se", "Cd", "Cd", "Cd", "Cd", "Cd", "Cd", "Se", "Se", "Se", "Se", "Se", "Se", "Cd", "Cd", "Cd", "Cd", "Cd", "Cd", "Se", "Se", "Se", "Se", "Se", "Se", "Cd", "Cd", "Cd", "Cd", "Cd", "Cd", "Se", "Se", "Se", "Se", "Se", "Se", "Cd", "Cd", "Cd", "Cd", "Cd", "Cd", "Se", "Se", "Se", "Se", "Se", "Se", "Cd", "Se", "Cd", "Cd", "Cd", "Cd", "Cd", "Se", "Se", "Se", "Se", "Se", "Pt", "Pt", "Pt", "Pt", "Pt", "Si", "Si", "Si", "Si", "Pt", "Pt", "Pt", "Pt", "Pt", "Pt", "Pt", "Pt", "Si", "Si", "Si", "Si", "Pt", "Pt", "Pt", "Pt", "Pt", "Pt", "Pt", "Pt", "Si", "Si", "Si", "Si", "Pt", "Pt", "Pt", "Pt", "Pt", "Pt", "Pt", "Pt", "Si", "Si", "Si", "Si", "Pt", "Pt", "Pt", "Pt", "Pt", "Pt", "Pt", "Pt"], "cartesian_positions_angstrom": [[-2.357, 11.61, -17.276], [-0.67, 4.881, -17.154], [-5.615, 9.789, -17.246], [2.48, 7.015, -17.1], [3.698, 4.937, -17.063], [-4.419, 7.699, -17.065], [-1.155, 9.537, -16.967], [0.53, 2.787, -16.379], [-0.355, 11.978, -15.896], [1.33, 5.294, -15.725], [4.43, 7.285, -15.698], [-3.613, 10.05, -15.805], [-2.498, 7.949, -15.735], [0.86, 9.976, -15.712], [2.773, 3.351, -15.522], [5.418, 5.031, -15.465], [-2.872, 12.525, -15.077], [-6.141, 10.768, -15.096], [-1.169, 6.164, -15.066], [1.603, 7.914, -14.989], [4.39, 3.646, -13.787], [-0.086, 4.062, -13.532], [3.115, 9.593, -13.465], [2.939, 6.078, -13.372], [-0.219, 7.626, -13.247], [-4.614, 12.103, -13.087], [-0.197, 12.706, -13.096], [-2.365, 9.368, -13.238], [2.234, 3.706, -12.144], [-4.402, 7.897, -12.103], [6.188, 4.037, -11.877], [-2.184, 3.989, -11.868], [-2.23, 11.542, -11.806], [2.255, 3.715, -9.471], [2.132, 11.329, -9.513], [4.351, 7.49, -9.272], [-0.034, 15.037, -9.277], [-2.162, 11.311, -9.203], [0.02, 7.504, -8.766], [0.039, 12.542, -8.396], [2.142, 1.265, -8.417], [2.204, 8.858, -8.444], [-2.218, 8.759, -8.431], [4.308, 5.01, -8.395], [0.064, 4.943, -8.44], [0.0, 12.546, -5.757], [2.173, 1.255, -5.757], [2.173, 8.782, -5.757], [-2.173, 8.782, -5.757], [4.346, 5.018, -5.757], [0.0, 5.018, -5.757], [2.173, 11.292, -4.877], [-2.173, 11.292, -4.877], [4.346, 7.528, -4.877], [0.0, 7.528, -4.877], [0.0, 0.0, -4.877], [2.173, 3.764, -4.877], [2.173, 11.292, -2.212], [-2.173, 11.292, -2.212], [4.346, 7.528, -2.212], [0.0, 7.528, -2.212], [0.0, 0.0, -2.212], [2.173, 3.764, -2.212], [0.0, 12.546, -1.332], [2.173, 1.255, -1.332], [2.173, 8.782, -1.332], [-2.173, 8.782, -1.332], [4.346, 5.018, -1.332], [0.0, 5.018, -1.332], [0.0, 12.546, 1.332], [2.173, 1.255, 1.332], [2.173, 8.782, 1.332], [-2.173, 8.782, 1.332], [4.346, 5.018, 1.332], [0.0, 5.018, 1.332], [2.173, 11.292, 2.212], [-2.173, 11.292, 2.212], [4.346, 7.528, 2.212], [0.0, 7.528, 2.212], [0.0, 0.0, 2.212], [2.173, 3.764, 2.212], [2.173, 11.292, 4.877], [-2.173, 11.292, 4.877], [4.346, 7.528, 4.877], [0.0, 7.528, 4.877], [0.0, 0.0, 4.877], [2.173, 3.764, 4.877], [0.0, 12.546, 5.757], [2.173, 1.255, 5.757], [2.173, 8.782, 5.757], [-2.173, 8.782, 5.757], [4.346, 5.018, 5.757], [0.0, 5.018, 5.757], [-0.046, 12.617, 8.476], [2.143, 1.251, 8.41], [2.192, 8.785, 8.402], [-2.142, 8.777, 8.391], [4.366, 5.03, 8.426], [0.038, 4.999, 8.409], [-4.334, 7.539, 9.174], [-2.227, 11.255, 9.289], [0.026, 7.512, 9.267], [-2.155, 3.79, 9.285], [-0.004, 0.084, 9.402], [2.197, 3.756, 9.325], [-4.222, 7.542, 11.833], [-0.043, 12.524, 12.028], [0.005, 7.488, 11.907], [4.303, 7.615, 11.93], [-2.244, 11.016, 11.983], [2.168, 3.713, 11.988], [6.373, 3.908, 12.165], [2.113, 8.856, 12.764], [0.006, 4.99, 12.924], [4.194, 5.164, 12.902], [-2.118, 8.56, 13.043], [-4.206, 12.558, 13.09], [-0.148, 12.967, 14.412], [0.576, 0.732, 14.97], [3.585, 2.483, 15.028], [2.078, 9.064, 15.216], [-1.265, 7.323, 15.218], [-0.089, 5.28, 15.401], [-4.959, 10.047, 15.718], [-1.732, 11.888, 15.698], [3.222, 7.152, 15.65], [4.41, 5.103, 15.541], [-3.819, 7.946, 15.979], [-0.494, 9.856, 15.982], [1.124, 3.227, 15.867], [1.846, 5.674, 16.791], [-1.344, 3.804, 16.83], [-3.021, 10.407, 16.976], [0.243, 12.279, 17.074], [3.152, 3.664, 17.14], [-0.242, 1.658, 17.125], [1.446, 10.195, 17.344], [-1.828, 8.348, 17.34], [-5.53, 10.999, 17.888], [-2.287, 12.898, 17.834], [-0.637, 6.278, 17.735], [2.645, 8.137, 17.818], [4.987, 4.069, 18.69], [1.715, 2.204, 18.632], [-3.137, 6.863, 18.765], [0.116, 8.729, 18.768], [-1.928, 4.806, 19.169], [1.293, 6.666, 19.16], [-3.579, 11.481, 19.275], [-0.406, 13.297, 19.306], [-0.775, 2.743, 19.529], [2.492, 4.634, 19.512], [-2.393, 9.364, 19.615], [0.84, 11.215, 19.622], [3.232, 7.11, 20.532], [-0.023, 5.23, 20.524], [-4.923, 9.944, 20.559], [-1.638, 11.768, 20.743], [-3.717, 7.865, 20.974], [-0.452, 9.727, 21.034], [1.213, 3.122, 20.888], [4.417, 4.996, 20.945], [-2.523, 5.806, 21.484], [0.741, 7.667, 21.496], [-4.147, 12.331, 21.554], [-0.86, 14.208, 21.61], [1.445, 10.19, 22.392], [-1.796, 8.326, 22.397], [-0.165, 1.707, 22.283], [3.131, 3.513, 22.329]]}}, {"contact_face": "(211)", "contact_strains_percent": [6.1, -6.2], "area_angstrom2": 81.8, "formula": "Cd38Pt42Se40Si22", "electron_barrier_eV": -0.18, "hole_barrier_eV": 1.59, "interface_energy_J_per_m2": 1.17, "rough_electron_barrier_at_the_opposite_face_eV": 0.2, "k_mesh": [4, 4, 1], "largest_force_eV_per_angstrom": 0.092, "relaxation_settled": true, "thickest_mixed_layer_angstrom": 0.0, "contact_atoms": 64, "contact_atoms_over_3.6_angstrom_from_the_semiconductors": 47, "structure_from_the_learned_potential": {"lattice_angstrom": [[6.519, 3.764, 0.0], [-8.692, 7.528, 0.0], [-3.31, -0.381, 40.291]], "species": ["Pt", "Pt", "Pt", "Pt", "Pt", "Pt", "Si", "Si", "Si", "Pt", "Pt", "Pt", "Pt", "Pt", "Pt", "Si", "Si", "Cd", "Cd", "Cd", "Se", "Se", "Se", "Se", "Se", "Cd", "Cd", "Cd", "Cd", "Cd", "Se", "Se", "Se", "Se", "Se", "Cd", "Cd", "Cd", "Cd", "Cd", "Se", "Se", "Se", "Se", "Se", "Cd", "Cd", "Cd", "Cd", "Cd", "Se", "Se", "Se", "Se", "Se", "Cd", "Cd", "Cd", "Cd", "Cd", "Se", "Se", "Se", "Se", "Se", "Cd", "Cd", "Cd", "Cd", "Cd", "Se", "Se", "Se", "Se", "Se", "Cd", "Cd", "Cd", "Cd", "Cd", "Se", "Se", "Se", "Se", "Se", "Cd", "Cd", "Cd", "Cd", "Cd", "Se", "Se", "Se", "Se", "Se", "Si", "Si", "Pt", "Pt", "Pt", "Pt", "Pt", "Pt", "Si", "Si", "Si", "Pt", "Pt", "Pt", "Pt", "Pt", "Pt", "Si", "Si", "Si", "Pt", "Pt", "Pt", "Pt", "Pt", "Pt", "Si", "Si", "Si", "Pt", "Pt", "Pt", "Pt", "Pt", "Pt", "Si", "Si", "Si", "Pt", "Pt", "Pt", "Pt", "Pt", "Pt", "Si", "Si", "Si"], "cartesian_positions_angstrom": [[2.575, 2.072, -16.764], [-3.36, 7.092, -16.653], [-0.41, 4.552, -16.665], [2.539, 4.604, -15.78], [-3.418, 9.636, -15.686], [-0.599, 7.073, -15.616], [0.597, 2.788, -15.382], [-2.395, 5.314, -15.37], [-5.36, 7.808, -15.301], [-4.13, 3.508, -15.118], [-0.66, 9.796, -14.849], [-1.024, 0.974, -14.856], [-1.253, 3.658, -14.186], [-4.303, 6.081, -14.092], [2.48, 2.22, -14.063], [0.647, 8.113, -13.8], [0.962, 0.496, -13.68], [3.125, 5.547, -13.099], [-3.356, 9.757, -12.875], [-1.552, 5.699, -12.275], [-3.63, 7.253, -11.958], [0.702, 6.983, -11.787], [-1.355, 3.054, -11.744], [2.977, 3.239, -11.838], [-7.763, 7.017, -11.627], [-4.38, 7.496, -9.398], [-0.079, 0.119, -9.243], [-2.208, 3.774, -9.26], [-0.056, 7.636, -9.252], [2.078, 3.678, -9.312], [2.192, 1.213, -8.394], [-4.352, 5.034, -8.42], [-2.245, 8.821, -8.443], [4.241, 5.018, -8.425], [-0.014, 5.053, -8.45], [2.173, 1.255, -5.757], [-4.346, 5.018, -5.757], [-2.173, 8.782, -5.757], [4.346, 5.018, -5.757], [0.0, 5.018, -5.757], [-4.346, 7.528, -4.877], [-2.173, 3.764, -4.877], [0.0, 7.528, -4.877], [0.0, 0.0, -4.877], [2.173, 3.764, -4.877], [-4.346, 7.528, -2.212], [-2.173, 3.764, -2.212], [0.0, 7.528, -2.212], [0.0, 0.0, -2.212], [2.173, 3.764, -2.212], [2.173, 1.255, -1.332], [-4.346, 5.018, -1.332], [-2.173, 8.782, -1.332], [4.346, 5.018, -1.332], [0.0, 5.018, -1.332], [2.173, 1.255, 1.332], [-4.346, 5.018, 1.332], [-2.173, 8.782, 1.332], [4.346, 5.018, 1.332], [0.0, 5.018, 1.332], [-4.346, 7.528, 2.212], [-2.173, 3.764, 2.212], [0.0, 7.528, 2.212], [0.0, 0.0, 2.212], [2.173, 3.764, 2.212], [-4.346, 7.528, 4.877], [-2.173, 3.764, 4.877], [0.0, 7.528, 4.877], [0.0, 0.0, 4.877], [2.173, 3.764, 4.877], [2.173, 1.255, 5.757], [-4.346, 5.018, 5.757], [-2.173, 8.782, 5.757], [4.346, 5.018, 5.757], [0.0, 5.018, 5.757], [2.195, 1.241, 8.392], [-4.307, 4.986, 8.403], [-2.124, 8.757, 8.41], [4.339, 5.075, 8.39], [-0.084, 5.022, 8.403], [2.143, 3.784, 9.163], [-0.014, 0.012, 9.223], [-4.325, 7.515, 9.268], [0.054, 7.511, 9.352], [-2.185, 3.747, 9.46], [2.002, 3.703, 11.758], [-0.046, 0.149, 11.846], [-4.378, 7.496, 11.909], [0.244, 7.563, 12.021], [-2.246, 3.878, 12.165], [-2.037, 8.86, 12.498], [2.13, 1.273, 12.736], [4.198, 4.875, 12.829], [0.004, 5.044, 12.924], [-4.299, 5.183, 13.151], [-2.005, 8.554, 14.794], [3.747, 3.84, 14.919], [-3.669, 6.882, 15.126], [2.175, 2.012, 15.123], [-0.858, 4.412, 15.186], [-0.745, 6.978, 15.958], [-3.762, 9.561, 15.954], [1.863, 4.613, 16.054], [0.193, 2.639, 16.278], [-5.58, 7.717, 16.278], [-2.769, 5.147, 16.395], [-0.852, 9.708, 16.568], [4.971, 4.682, 16.752], [2.006, 7.195, 16.782], [1.22, 0.931, 17.628], [-1.723, 3.437, 17.654], [-4.706, 5.977, 17.688], [2.916, 5.404, 18.044], [0.03, 7.939, 18.001], [-2.777, 10.408, 18.026], [-1.873, 6.068, 18.515], [-4.69, 8.612, 18.498], [1.036, 3.553, 18.522], [3.924, 3.656, 19.351], [0.912, 6.138, 19.375], [-1.911, 8.644, 19.37], [2.104, 1.849, 19.786], [-0.859, 4.332, 19.823], [-3.768, 6.845, 19.811], [-2.677, 2.54, 20.136], [-5.632, 5.042, 20.159], [-8.432, 7.561, 20.133], [-5.67, 7.606, 21.137], [0.204, 2.596, 21.109], [-2.809, 5.079, 21.132], [-1.031, 9.579, 21.5], [4.858, 4.553, 21.457], [1.907, 7.047, 21.453], [3.031, 2.729, 21.91], [0.078, 5.247, 21.926], [-2.856, 7.727, 21.952], [-0.005, 7.842, 22.715], [-2.944, 10.305, 22.816], [2.931, 5.311, 22.75], [-1.944, 5.917, 23.262], [-4.796, 8.482, 23.311], [1.151, 3.539, 23.27]]}, "structure_relaxed_in_r2scan": {"lattice_angstrom": [[6.519, 3.764, 0.0], [-8.692, 7.528, 0.0], [-3.271, -0.315, 40.251]], "species": ["Pt", "Pt", "Pt", "Pt", "Pt", "Pt", "Si", "Si", "Si", "Pt", "Pt", "Pt", "Pt", "Pt", "Pt", "Si", "Si", "Cd", "Cd", "Cd", "Se", "Se", "Se", "Se", "Se", "Cd", "Cd", "Cd", "Cd", "Cd", "Se", "Se", "Se", "Se", "Se", "Cd", "Cd", "Cd", "Cd", "Cd", "Se", "Se", "Se", "Se", "Se", "Cd", "Cd", "Cd", "Cd", "Cd", "Se", "Se", "Se", "Se", "Se", "Cd", "Cd", "Cd", "Cd", "Cd", "Se", "Se", "Se", "Se", "Se", "Cd", "Cd", "Cd", "Cd", "Cd", "Se", "Se", "Se", "Se", "Se", "Cd", "Cd", "Cd", "Cd", "Cd", "Se", "Se", "Se", "Se", "Se", "Cd", "Cd", "Cd", "Cd", "Cd", "Se", "Se", "Se", "Se", "Se", "Si", "Si", "Pt", "Pt", "Pt", "Pt", "Pt", "Pt", "Si", "Si", "Si", "Pt", "Pt", "Pt", "Pt", "Pt", "Pt", "Si", "Si", "Si", "Pt", "Pt", "Pt", "Pt", "Pt", "Pt", "Si", "Si", "Si", "Pt", "Pt", "Pt", "Pt", "Pt", "Pt", "Si", "Si", "Si", "Pt", "Pt", "Pt", "Pt", "Pt", "Pt", "Si", "Si", "Si"], "cartesian_positions_angstrom": [[2.554, 2.074, -16.729], [-3.346, 7.075, -16.652], [-0.392, 4.535, -16.644], [2.531, 4.608, -15.731], [-3.398, 9.632, -15.732], [-0.54, 7.067, -15.647], [0.588, 2.758, -15.375], [-2.349, 5.349, -15.326], [-5.361, 7.83, -15.325], [-4.077, 3.502, -15.063], [-0.586, 9.804, -14.929], [-0.999, 0.946, -14.868], [-1.28, 3.608, -14.194], [-4.302, 6.114, -14.15], [2.469, 2.23, -14.015], [0.66, 8.125, -13.8], [0.972, 0.44, -13.69], [3.176, 5.481, -13.095], [-3.328, 9.758, -12.936], [-1.553, 5.708, -12.375], [-3.626, 7.268, -11.96], [0.705, 6.974, -11.78], [-1.365, 3.082, -11.716], [2.995, 3.191, -11.783], [-7.76, 7.024, -11.594], [-4.409, 7.521, -9.414], [-0.114, 0.144, -9.263], [-2.246, 3.805, -9.292], [-0.085, 7.656, -9.285], [2.045, 3.699, -9.302], [2.168, 1.226, -8.375], [-4.379, 5.053, -8.408], [-2.264, 8.84, -8.428], [4.219, 5.042, -8.408], [-0.039, 5.072, -8.429], [2.173, 1.255, -5.757], [-4.346, 5.018, -5.757], [-2.173, 8.782, -5.757], [4.346, 5.018, -5.757], [0.0, 5.018, -5.757], [-4.346, 7.528, -4.877], [-2.173, 3.764, -4.877], [0.0, 7.528, -4.877], [0.0, 0.0, -4.877], [2.173, 3.764, -4.877], [-4.346, 7.528, -2.212], [-2.173, 3.764, -2.212], [0.0, 7.528, -2.212], [0.0, 0.0, -2.212], [2.173, 3.764, -2.212], [2.173, 1.255, -1.332], [-4.346, 5.018, -1.332], [-2.173, 8.782, -1.332], [4.346, 5.018, -1.332], [0.0, 5.018, -1.332], [2.173, 1.255, 1.332], [-4.346, 5.018, 1.332], [-2.173, 8.782, 1.332], [4.346, 5.018, 1.332], [0.0, 5.018, 1.332], [-4.346, 7.528, 2.212], [-2.173, 3.764, 2.212], [0.0, 7.528, 2.212], [0.0, 0.0, 2.212], [2.173, 3.764, 2.212], [-4.346, 7.528, 4.877], [-2.173, 3.764, 4.877], [0.0, 7.528, 4.877], [0.0, 0.0, 4.877], [2.173, 3.764, 4.877], [2.173, 1.255, 5.757], [-4.346, 5.018, 5.757], [-2.173, 8.782, 5.757], [4.346, 5.018, 5.757], [0.0, 5.018, 5.757], [2.2, 1.239, 8.405], [-4.315, 4.982, 8.42], [-2.119, 8.758, 8.426], [4.339, 5.083, 8.406], [-0.087, 5.027, 8.419], [2.144, 3.783, 9.158], [-0.014, 0.014, 9.211], [-4.319, 7.515, 9.264], [0.049, 7.51, 9.361], [-2.188, 3.753, 9.459], [2.03, 3.7, 11.764], [-0.054, 0.151, 11.85], [-4.346, 7.503, 11.926], [0.239, 7.514, 12.067], [-2.257, 3.861, 12.198], [-2.02, 8.866, 12.497], [2.139, 1.264, 12.723], [4.204, 4.873, 12.834], [0.008, 4.993, 12.93], [-4.315, 5.18, 13.135], [-2.024, 8.545, 14.806], [3.738, 3.785, 14.934], [-3.691, 6.873, 15.152], [2.147, 1.941, 15.152], [-0.819, 4.407, 15.223], [-0.833, 6.966, 15.997], [-3.773, 9.529, 15.982], [1.874, 4.57, 16.051], [0.164, 2.598, 16.285], [-5.588, 7.688, 16.324], [-2.765, 5.136, 16.383], [-0.898, 9.677, 16.643], [4.912, 4.663, 16.784], [1.974, 7.165, 16.759], [1.188, 0.918, 17.642], [-1.758, 3.419, 17.646], [-4.687, 5.95, 17.68], [2.888, 5.397, 18.041], [0.041, 7.924, 18.011], [-2.83, 10.398, 18.055], [-1.87, 6.049, 18.524], [-4.695, 8.598, 18.525], [1.004, 3.55, 18.516], [3.886, 3.662, 19.364], [0.931, 6.149, 19.359], [-1.88, 8.644, 19.361], [2.093, 1.854, 19.78], [-0.868, 4.326, 19.817], [-3.75, 6.848, 19.818], [-2.684, 2.56, 20.123], [-5.595, 5.061, 20.151], [-8.425, 7.563, 20.132], [-5.649, 7.626, 21.116], [0.193, 2.612, 21.092], [-2.779, 5.102, 21.123], [-0.979, 9.592, 21.482], [4.872, 4.61, 21.433], [1.927, 7.076, 21.445], [3.024, 2.752, 21.899], [0.089, 5.28, 21.892], [-2.798, 7.762, 21.932], [0.052, 7.872, 22.72], [-2.899, 10.378, 22.727], [2.944, 5.345, 22.72], [-1.871, 5.976, 23.253], [-4.757, 8.504, 23.257], [1.149, 3.588, 23.235]]}}], "notes_on_the_results": {"notes": ["at electron barriers under 0.16 eV the Fermi level is inside r²SCAN's own conduction band, whose electrons may hold the barrier up", "the search could add or remove atoms at the chemical potentials given, as if from a reservoir, and the interface energy includes what that gained; had the two crystals been their only source, with pure elements left over, the same cells would give 1.32 J/m², or less if those elements reacted in turn", "the learned potential has this contact's own cell up to 4% from r²SCAN's, so its choice of cells, and the strain energy that the interface energy rests on, are less sure", "the calculated gap is 0.2 to 0.4 eV narrower than the measured one"]}, "run_times": ["structure search with the learned potential PET-MAD, 5 runs (142 to 229 atoms): 663 to 1,584 s each on 16 vCPUs (AMD EPYC, Intel Xeon).", "r²SCAN relaxation in our DFT code (208 atoms): 520 s on 60 vCPUs (AMD EPYC).", "r²SCAN single point in our DFT code (208 atoms): 603 s on 60 vCPUs (AMD EPYC).", "r²SCAN relaxation in our DFT code, 3 runs (142 to 176 atoms): 203 to 786 s each on 16 vCPUs (AMD EPYC, Intel Xeon).", "r²SCAN single point in our DFT code, 3 runs (142 to 176 atoms): 137 to 245 s each on 60 vCPUs (AMD EPYC, Intel Xeon)."]}